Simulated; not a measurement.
{"molecule": "Sb(CF3)Cl2", "what": "The cross section and rate for the ionisation of dichloro(trifluoromethyl)antimony by electrons, with its polarisability, in the gas", "formula": "CCl2F3Sb", "ligands": {"CF3": "trifluoromethyl"}, "about": "Each species is calculated as one molecule in vacuum, in its lowest form found. Molecules are chosen to fill series, and some have never been made.", "series": ["The ions of M(CF3)Cl2, in the gas", "The ions of SbCl2X, in the gas", "The ions of Sb(CF3)₃₋ₙClₙ, in the gas"], "method": {"structure": "The lowest form found of the neutral, a singlet, from starts that the learned potential OrbMol-v2 proposed. It was relaxed in ωB97X-D3(BJ), in PySCF.", "cross_section": "The binary-encounter-Bethe (BEB) model of Kim and Rudd (Phys. Rev. A 50, 3954), a formula with no fitted constant, on the binding and kinetic energies of Hartree–Fock orbitals from PySCF 2.15.1. Those are in def2-TZVP. The level with the largest share (90%) of the orbital that ωB97X-D3(BJ)'s ion lacks is moved to ωB97M-V's vertical ionisation energy, as is any that lies above that, and the others keep Hartree–Fock's energies, which are often too deep. The rates depend strongly on those levels, so they're rougher than the peak. It's the total over all the ions that a collision gives, but leaves out excitation followed by autoionisation. Orbitals of like energies are listed together. Atoms beyond Ne have that basis uncontracted, and SBKJC core potentials, after Huo and Kim (Chem. Phys. Lett. 319, 576). Ionisation from those cores is left out.", "on_G₀W₀'s_levels": "The same sum, on ωB97X-D3(BJ)'s orbitals in that basis, with their binding energies from PySCF's G₀W₀ (density-fitted, by analytic continuation), and with no level moved. Each estimates a band of the photoelectron spectrum, without spin–orbit coupling, though beyond about 20 eV a real band often breaks up into satellites. Levels that DFT puts deeper than 40 eV only keep DFT's energies, and are marked so. A level's make-up is Löwdin's, in the free atoms' orbitals.", "dipole_and_polarisability": "ωB97M-V without its VV10 term, in PySCF, with all electrons in x2c-TZVPPall and diffuse functions. The polarisability is the electronic part alone, from the dipole in small static fields."}, "checks_against_measurements": ["On 13 measured peak cross sections of main-group molecules (etchants, CO2 and halides of Si, Ga, Ge and Sn), BEB on Hartree–Fock's levels is off by a mean of 1.54 Å² (20.6%), and it misses the limits that were set beforehand (20% in values, 50% in their differences, and 85% of those with the right sign). Its mean signed error is -9.8%, and its largest is 3.71 Å². Its differences between related molecules are 38% off, and 10 of the 11 that are clearly not zero have the right sign. On those 13, BEB on G₀W₀'s levels is off by 22.7%, and misses the limits too. On 7 more (alcohols, oxides of nitrogen and C2H2), which are too few to judge, the two are off by 12.5% and 20.6%, or 16.1% and 19.5% with a rough value for SiMe4.", "The rates, and the cross sections away from the peak, aren't checked.", "On 240 measured photoelectron bands up to 20 eV, of 50 small closed-shell molecules with no metal (matched in order), G₀W₀ is off by a mean of 0.24 eV (1.6%) and at most 1.0 eV, which passes the limit of 3% that was set beforehand. On 58 measured first bands of closed shells, many with heavy atoms, G₀W₀ is off by a mean of 0.15 eV (1.3%) and at most 0.5 eV, which passes the limit of 3% that was set beforehand. Radicals' aren't checked.", "On 16 measured polarisabilities (of hydrides, halides, three metallocenes and OsO4), ωB97M-V is off by a mean of 0.31 Å³ (3.6%), which passes the limit of 6% that was set beforehand, as do its trends. It had no case like this one, so this counts as unchecked."], "vertical_ionisation_energy_eV": {"ωB97M-V": 10.43, "PBE0-D3(BJ)": 10.23, "r²SCAN-D4": 10.03, "B2GP-PLYP-D3(BJ)": 10.4, "CCSD(T)": 10.49}, "Hartree–Fock_orbitals_[binding_eV,kinetic_eV,electrons]": [[11.0, 25.9, 2, "moved to the ionisation energy"], [12.8, 24.2, 2], [12.9, 30.9, 2], [13.2, 23.4, 2], [14.1, 21.2, 2], [14.5, 33.7, 2], [14.9, 21.4, 2], [17.9, 94.5, 2], [18.4, 90.6, 4], [19.5, 59.7, 4], [19.5, 84.8, 2], [22.5, 75.6, 4], [22.9, 51.5, 2], [26.6, 76.2, 2], [29.8, 14.6, 2], [30.5, 13.2, 2], [44.7, 105.3, 4], [47.2, 91.8, 2], [313.1, 436.5, 2], [716.9, 1013.4, 6]], "BEB_cross_section_Å²": {"12 eV": 0.213, "15 eV": 1.19, "20 eV": 3.76, "30 eV": 8.0, "50 eV": 12.0, "70 eV": 13.2, "100 eV": 13.2, "200 eV": 10.9, "500 eV": 6.69, "1000 eV": 4.13}, "its_peak": {"eV": 84, "Å²": 13.3}, "BEB_rate_coefficient_for_Maxwellian_electrons_m³_per_s": {"kT = 2 eV": {"value": 1.8e-16, "with_the_methods'_highest_and_lowest_ionisation_energies": [1.7e-16, 2.1e-16]}, "kT = 3 eV": {"value": 1.7e-15, "with_the_methods'_highest_and_lowest_ionisation_energies": [1.7e-15, 1.9e-15]}, "kT = 5 eV": {"value": 1.3e-14, "with_the_methods'_highest_and_lowest_ionisation_energies": [1.3e-14, 1.4e-14]}, "kT = 10 eV": {"value": 7.9e-14, "with_the_methods'_highest_and_lowest_ionisation_energies": [7.9e-14, 8.1e-14]}}, "on_G₀W₀'s_levels": {"G₀W₀_levels_[binding_eV,kinetic_eV,electrons,make-up]": [[10.6, 32.9, 2, "34% Cl 3p, 27% Sb 5p"], [12.0, 24.5, 2, "99% Cl 3p"], [12.1, 31.4, 2, "74% Cl 3p"], [12.3, 24.1, 2, "98% Cl 3p"], [13.1, 26.8, 2, "68% Cl 3p"], [13.4, 31.2, 2, "60% Cl 3p"], [14.1, 24.0, 2, "76% Cl 3p"], [15.4, 96.4, 2, "100% F 2p"], [16.0, 89.1, 4, "96% F 2p"], [17.0, 85.1, 4, "99% F 2p"], [17.8, 42.5, 2, "39% F 2p, 27% Sb 5s"], [20.2, 77.4, 4, "75% F 2p"], [20.3, 38.9, 2, "32% F 2p, 25% C 2p"], [23.5, 77.3, 2, "50% F 2p, 20% C 2s"], [25.2, 14.8, 2, "90% Cl 3s"], [26.0, 13.0, 2, "77% Cl 3s"], [38.3, 105.7, 4, "82% F 2s"], [41.0, 90.2, 2, "69% F 2s, 20% C 2s"], [286.5, 436.0, 2, "100% C 1s", "DFT's"], [675.1, 1012.8, 6, "100% F 1s", "DFT's"]], "BEB_cross_section_Å²": {"12 eV": 0.161, "15 eV": 1.61, "20 eV": 4.7, "30 eV": 9.62, "50 eV": 14.0, "70 eV": 15.2, "100 eV": 15.1, "200 eV": 12.4, "500 eV": 7.51, "1000 eV": 4.62}, "its_peak": {"eV": 81, "Å²": 15.3}, "BEB_rate_coefficient_for_Maxwellian_electrons_m³_per_s": {"kT = 2 eV": 2.2e-16, "kT = 3 eV": 2.2e-15, "kT = 5 eV": 1.6e-14, "kT = 10 eV": 9.5e-14}, "agreement": "Its first level, at 10.61 eV, is 2% above ωB97M-V's vertical ionisation energy without its spin–orbit shift. Its peak is 15% above that on Hartree–Fock's levels, and its rate at kT = 3 eV is 25% above theirs."}, "in_ωB97M-V": {"dipole_moment_D": 2.61, "mean_polarisability_Å³": 12.5}, "atoms_in_ωB97X-D3(BJ)_Å": "Sb 0.000 0.000 0.000; F -2.446 -1.449 1.023; C -1.607 -0.495 1.430; F -1.060 -0.896 2.597; F -2.333 0.614 1.688; Cl -1.467 0.142 -1.786; Cl 0.619 -2.218 -0.249", "run_times": ["ωB97X-D3(BJ) relaxations of a neutral species, with its vibrations, and its single points in four functionals and with spin–orbit coupling, and its ions at that structure, its Hartree–Fock orbitals and its dipole in small fields, in PySCF (7 atoms): 511 s on 8 vCPUs (AMD EPYC).", "ωB97X-D3(BJ) single points of a neutral and its cation, with the neutral's Hartree–Fock orbitals and G0W0 levels, in PySCF (7 atoms): 98 s on 8 vCPUs (Intel Xeon)."]}